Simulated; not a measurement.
{"formula": "K2TlAlF6", "space_group": "R-3", "property": "effective masses", "method": {"name": "r²SCAN without spin–orbit coupling or phonons, as the bare bands' conductivity masses, averaged over each edge's carriers at 300 K", "program": "The DFT code and BoltzTraP2 26.3.1"}, "notes": ["A carrier's mass is the harmonic mean over directions.", "The distance to the next band is the least at one k-point, among the states within 0.1 eV of the edge.", "Spin–orbit coupling on its heavy atoms can change the masses markedly.", "Coordinates of k are in the reciprocal axes of the conventional cell.", "The remaining notes are on the crystal's structure and ground state.", "Without spin–orbit coupling, the gap in r²SCAN of a halide of Tl or Pb is typically about 10% too narrow.", "With spin–orbit coupling a gap in r²SCAN is usually too narrow, so it needn't be nearer the real one than the gap without."], "caution": "Some of these results are doubtful; see the notes after them.", "structure": {"cell": {"a": 6.302, "c": 14.362}, "sites": [["K", "6c", 0, 0, 0.2615], ["Tl", "3a", 0, 0, 0], ["Al", "3b", 0, 0, 0.5], ["F", "18f", 0.0345, 0.2508, 0.5733]], "relaxed_in": "r²SCAN", "starting_structure": "a calculated one from the Alexandria database"}, "values": {"electron_mass_mₑ": 1.4, "electron_masses_by_direction_mₑ": {"in the ab plane": 1.2, "along c": 2.6}, "electron_density_of_states_mass_mₑ": 1.5, "effective_density_of_conduction_states_at_300_K_per_cm3": 4.6e+19, "conduction_bottom_at": "zone-boundary point k = (0, 0, 1.5)", "distance_to_the_next_conduction_band_eV": 1.32, "hole_mass_mₑ": 14, "hole_masses_by_direction_mₑ": {"in the ab plane": 13, "along c": 17}, "hole_density_of_states_mass_mₑ": 27, "effective_density_of_valence_states_at_300_K_per_cm3": 3.6e+21, "valence_top_at": "near k = (0.71, −0.48, 0.62)", "distance_to_the_next_valence_band_eV": 1.18}, "ground_state": {"method": "r²SCAN", "program": "dft", "energy_above_hull_meV_per_atom": 29, "magnetic_order": "none"}, "notes_on_the_results": {"on_the_method": {"known_error": "We have no test on bands as narrow as its holes', whose masses depend strongly on the functional, and whose real carriers often hop as small polarons."}}, "run_times": {"this_property": ["r²SCAN single point with band energies, 3 runs (10 atoms, 4×4×4 k-mesh): from 10 s (bands at 1 k-point) to 18 s (bands at 61 k-points) on 4 vCPUs (Intel Xeon), summing to 44 s.", "r²SCAN single point with band energies, 3 runs (10 atoms, 4×4×4 k-mesh): from 9 s (bands at 303 k-points) to 13 s (bands at 320 k-points) on 16 vCPUs (Intel Xeon), summing to 32 s.", "BoltzTraP2, band interpolation and Boltzmann transport (10 atoms, 2 bands, 384 irreducible k-points): 3 s on 4 vCPUs (AMD EPYC).", "Together these used 12 vCPU-minutes."]}}